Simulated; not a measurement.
{"formula": "Y2RuAu", "space_group": "P4/mmm", "property": "Mössbauer parameters", "of": {"nucleus": "99Ru"}, "method": {"name": "r²SCAN", "program": "dft", "known_error": "In our tests its isomer shifts missed 11 measured ones by 0.06 mm/s on average, of a range of 1.9."}, "notes": ["The parameters are for atoms at rest. Velocities are for the γ ray of 89.4 keV. The coupling is eQVzz, for the excited level's tabulated quadrupole moment Q of +231 mb (Stone, IAEA, INDC(NDS)-0833, 2021).", "The isomer shift is against Ru metal, from the density at the nucleus by a straight line that is fitted to the measured shifts of 11 sites. Four of those are complex ions, which we calculated in salts of our own choice. We haven't compared this nucleus's calculated couplings with measured ones.", "Spin–orbit coupling is left out, which can move the gradients at and beside Au. In our tests it moved some heavy elements' by next to nothing, and Bi's in Bi₂Se₃ by over half."], "structure": {"cell": {"a": 3.452, "c": 7.148}, "sites": [["Y", "2g", 0, 0, 0.2324], ["Ru", "1c", 0.5, 0.5, 0], ["Au", "1d", 0.5, 0.5, 0.5]], "relaxed_in": "r²SCAN", "starting_structure": "a calculated one from the Alexandria database"}, "values": {"sites": {"Ru": {"isomer_shift_mm_per_s": -0.11, "quadrupole_coupling_mm_per_s": 0.37, "Vzz_1e21_V_per_m2": 4.72, "asymmetry": 0, "Vzz_axis": "along c"}}}, "ground_state": {"method": "r²SCAN", "program": "dft", "energy_above_hull_meV_per_atom": 0, "magnetic_order": "none"}, "notes_on_the_results": {"notes": ["By Löwdin's projections, Ru's d orbitals hold 7.55 electrons, and dxy + dx²−y² − (dxz + dyz)/2 − dz² is −0.12, with z along the axis of Vzz. These counts move charge from anions to cations, so they compare only between sites with like neighbours, and to about 0.03 electron. A positive imbalance makes Vzz more positive, but uneven p orbitals, which aren't counted, often outweigh it."]}, "run_times": {"this_property": ["r²SCAN single point with electric field gradients (4 atoms, 11,264 k-points): 16 s on 16 vCPUs (AMD EPYC).", "r²SCAN single point with electric field gradients (4 atoms, 4,624 k-points): 25 s on 4 vCPUs (AMD EPYC).", "r²SCAN single point (4 atoms, 2,400 k-points): 17 s on 4 vCPUs (AMD EPYC).", "Together these used 7.1 vCPU-minutes."]}}